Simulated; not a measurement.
{"formula": "C16H10CuN12", "space_group": "P-1", "property": "refractive index and optical absorption", "method": {"name": "r²SCAN+rVV10 by independent particles, moved to HSE06's gap, without excitons, local fields, phonons or spin–orbit coupling", "program": "dft", "known_error": "We have no test on magnets, and in our tests on 54 other crystals with direct gaps over 1.2 eV, it missed the refractive index measured below the gap by 3% on average."}, "notes": ["The onsets share the error of HSE06's gap. In our tests on 44 magnetic insulators of 3d metals, HSE06 missed the measured gap, mostly an edge of absorption, by 0.7 eV on average, and was usually too wide.", "Coordinates of k are in the reciprocal axes of the conventional cell.", "The remaining notes are on the crystal's structure and ground state.", "Without a U, the gap in r²SCAN+rVV10 of a compound with moments on an open d shell can be several times too narrow.", "r²SCAN+rVV10 can choose the wrong magnetic order, or give one to a crystal that really has none."], "caution": "Some of these results are doubtful; see the notes after them.", "values": {"refractive_index_at_long_wavelengths": 1.81, "electronic_permittivity": 3.28, "refractive_index_at_589_nm": 1.86, "refractive_index_at_589_nm_by_polarisation": {"at 44° from a": 1.61, "at 46° from b": 1.9, "at 41° from c": 2.04}, "birefringence_at_long_wavelengths": 0.381, "birefringence_at_589_nm": 0.426, "abbe_number": 23, "onset_of_direct_absorption_at_1_per_μm_eV": 3.54, "onset_above_band_gap_eV": 0.01, "onset_of_direct_absorption_at_10_per_μm_eV": 4.99, "direct_absorption_at_589_nm_per_μm": 0, "efficiency_of_an_ideal_solar_cell_0.5_μm_thick_by_direct_absorption_percent": 1.1}, "structure": {"cell": {"a": 7.609, "b": 8.148, "c": 13.977, "alpha": 95.76, "beta": 99.96, "gamma": 104.87}, "sites": [["Cu", "2i", 0.2727, 0.2409, 0.1052], ["C", "2i", -0.0086, 0.553, 0.8927], ["C", "2i", 0.0764, 0.0577, 0.7188], ["C", "2i", 0.1533, 0.0722, 0.8874], ["C", "2i", 0.167, 0.736, 0.5496], ["C", "2i", 0.1874, 0.6419, 0.4662], ["C", "2i", 0.2091, 0.6834, 0.6405], ["C", "2i", 0.2515, 0.4977, 0.4775], ["C", "2i", 0.2712, 0.391, 0.3926], ["C", "2i", 0.2712, 0.5377, 0.644], ["C", "2i", 0.3238, 0.1848, 0.3011], ["C", "2i", 0.2886, 0.5626, 0.8851], ["C", "2i", 0.3642, 0.0358, 0.2553], ["C", "2i", 0.3754, 0.9017, 0.1036], ["C", "2i", 0.4272, 0.9145, 0.3036], ["C", "2i", 0.4374, 0.7743, 0.146], ["C", "2i", 0.4656, 0.7826, 0.2474], ["N", "2i", 0.0451, 0.0963, 0.6403], ["N", "2i", 0.1291, 0.4064, 0.0781], ["N", "2i", 0.1052, 0.9925, 0.7989], ["N", "2i", 0.1113, 0.4939, 0.8574], ["N", "2i", 0.1993, 0.1247, 0.9713], ["N", "2i", 0.2595, 0.4311, 0.3027], ["N", "2i", 0.2911, 0.3025, 0.247], ["N", "2i", 0.3097, 0.2351, 0.3938], ["N", "2i", 0.2945, 0.447, 0.5648], ["N", "2i", 0.3187, 0.1368, 0.47], ["N", "2i", 0.3407, 0.0304, 0.1567], ["N", "2i", 0.4507, 0.6141, 0.9016], ["H", "2i", 0.1137, 0.8466, 0.544], ["H", "2i", 0.1501, 0.6754, 0.3938], ["H", "2i", 0.1993, 0.0364, 0.4506], ["H", "2i", 0.1918, 0.7521, 0.7072], ["H", "2i", 0.3038, 0.4913, 0.7129], ["H", "2i", 0.3093, 0.215, 0.5302], ["H", "2i", 0.3531, 0.9022, 0.0249], ["H", "2i", 0.4474, 0.9257, 0.3828], ["H", "2i", 0.463, 0.6719, 0.0997], ["H", "2i", 0.5157, 0.6868, 0.2831]], "relaxed_in": "r²SCAN+rVV10", "starting_structure": "a measured one from the Crystallography Open Database"}, "ground_state": {"method": "r²SCAN+rVV10", "program": "dft", "energy_above_hull_meV_per_atom": 301, "magnetic_order": "ferromagnetic", "kind_of_order_is_decided_in_this_method": false}, "notes_on_the_results": {"notes": ["Every transition is moved up by 1.82 eV, which makes the least direct gap 3.54 eV, as in HSE06. That is also its band gap, to within 0.02 eV.", "The transition across r²SCAN+rVV10's least direct gap, at a point near k = (0.1, 0.12, 0.25), is forbidden or nearly so: its Kane energy 2|p|²/m is under 0.01 eV. The first transition at that point whose mean Kane energy is 1 eV or more lies 1.57 eV higher.", "Some polarisation reaches 1 per μm at 3.54 eV, and each has done so by 4.13 eV. But they don't all reach it at once until 4.60 eV.", "Up to 11 eV, the mean ε₂, smoothed by 0.1 eV, has 5 peaks, of which the lowest in energy and the most prominent are 0.50 at 3.7 eV, 4.2 at 5.2 eV, 5.2 at 7.6 eV and 3.6 at 8.5 eV.", "The shift exceeds the gap that it corrects, so the strength of the absorption near the edge is uncertain. Where that absorption is strong, the index is uncertain too, even at long wavelengths. In a magnet one shift for all transitions is crude, and those within an ion's own shell, which colour many such crystals, are missing. Local fields would lower the index and the absorption most for light polarised perpendicular to its chains.", "The remaining notes are on the crystal's structure and ground state.", "The magnetic order is undecided, since the lowest states are too close to rank with confidence."]}, "run_times": {"this_property": ["HSE06 single point with band energies (78 atoms, 12 k-points, bands at 10 k-points, spin-polarised): 1.7 min on 32 vCPUs (AMD EPYC).", "r²SCAN+rVV10 single point with independent-particle optics (78 atoms, 64 k-points, 347 bands, k·p interpolation between the k-points, spin-polarised): 4.1 min on 16 vCPUs (AMD EPYC).", "r²SCAN+rVV10 single point with independent-particle optics (78 atoms, 64 k-points, 1 k-point for the optics, 102 empty bands, spin-polarised): 4.3 min on 16 vCPUs (AMD EPYC).", "Together these used 3.1 vCPU-hours."]}}